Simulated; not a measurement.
{"case": "Al in place of Si at the interface of ZrSi₂(010) on Si(001)", "method": "The results below are calculated by density functional theory, and not measured. Each follows the name of its functional. The learned potential PET-MAD relaxed 237 starting structures. From its lowest and displacements of the best, r²SCAN in our DFT code (PAW, 500 eV, Gaussian smearing of 0.1 eV) relaxed 21 to 0.02 eV/Å on a shifted 3×3 k-mesh, and gave the listed sites' values on 6×6. The slab has a dipole correction. Its two ends are held, at the distance that PET-MAD's relaxation or else the clean cell gave, unless r²SCAN's stress across it was over 0.3 GPa and so reset that. HSE06, also in our DFT code, ran on the whole cell at r²SCAN's structures. Its value is its difference from r²SCAN on 4×4, added to r²SCAN's. Taking that on 3×3 instead moves the energies and shifts that are given by up to 0.05 eV. For 1 of HSE06's sites our DFT code warned that a state with a gap or unpaired electrons might lie lower, which wasn't pursued. Band edges are the bulk crystal's in the same functional, placed in the cell by the potential at its atoms. For the lower density, only each region's lowest site, and any undistorted rival of a distorted one, were relaxed again by r²SCAN in a wider cell, with spin where they had it and values on 2×2. The meshes leave a change of under about 0.03 eV between the densities unresolved. A site has spin only where a moment is given. Nothing has spin–orbit coupling.", "check_against_measurements": "This method failed its check against measurements: r²SCAN missed 14 segregation and partition energies at silicides and germanides by 0.46 eV (root mean square), against 0.28 eV for guessing zero, though nearly all of those rest on one study each and about half weren't at equilibrium. Its shifts at the lowest site missed 22 measured changes in the effective barrier, mostly at unknown densities of dopant, by 0.26 eV, against 0.29 eV for guessing no change, and had the right sign for only 11 of the 15 that were 0.1 eV or more. No measurement tested the segregation energy from the semiconductor's interior, which site is lowest, the barriers themselves, or any value in HSE06 or at the lower density.", "numerical_checks": "In 24 cases at contacts, r²SCAN single points in VASP came within 0.08 eV of our DFT code's for one segregation energy each and any shift, and a finer k-mesh moved those by up to 0.04 eV. A longer search found no lower site for that energy but for a form of Se in Si that only a dense sheet can take. A slab thinner by a fifth moved four dopants' energies at one contact by up to 0.07 eV from the semiconductor's interior and 0.13 eV from the metal's.", "limits": "This is one ordered interface at 0 K, with one dopant atom in each cell. It has no steps, dislocations, vacancies, clusters or second phases, which can dominate a real sample, and nothing tests whether so much of the dopant would dissolve.", "interface": "Calculated figures here are r²SCAN's, unless another method is named. ZrSi₂ (C49, space group Cmcm, with a = 3.69, b = 14.86 and c = 3.67 Å before straining) is laid with its (010) face on Si(001), and its [1 0 0] direction along the semiconductor's [1 1 0]. The semiconductor has r²SCAN's own lattice, and the contact is strained to fit it, by +4.4% along that direction and +5.0% across it. That leaves it under a mean tension of 7.8 GPa, which a relaxed film lacks. That stress lowers a dopant's energy inside the contact by about 0.24 eV for each 5 Å³ that it adds, and does the opposite for one that shrinks the crystal. This orientation was picked because it fits a small cell, and needn't be the one in which a real film grows. The Si ends in a plane of 4 Si, with 2 bonds between those atoms. The next plane has 4 Zr, and the one over it 4 Si. The bonds from the semiconductor to the contact, up to 1.2 times the sum of the covalent radii, are 12 Si–Zr of 2.77 to 3.00 Å. The slab has 30 Å of the semiconductor under 15 Å of the contact. The contact's far face is held on the strained crystal's sites, and is bare. Hydrogen closes every bond of the semiconductor's far face. The learned potential PET-MAD searched over where each crystal ends and how the two lie, with single atoms of Zr and Si added or removed, and r²SCAN relaxed 10 of its lowest structures. The lowest of those was taken. Short anneals with that potential then found no lower arrangement of the same atoms. The search may have missed a lower structure, and kept only abrupt ones, so any mixing or further reaction of the two crystals is left out. The structure wasn't compared with a measured one.", "definitions": "The segregation energy is that of the cell with Al on the lowest site found at the interface, less that with it on the lowest found in one side's interior, both in place of Si. It is negative where the dopant prefers the interface, which reaches from about 3.8 Å under the boundary to 4.7 Å over it. The boundary is the height at which Si, below, meets ZrSi₂. The energies in sites count from that lowest site at the interface. Every cell is neutral and has one dopant, so in an interior too the dopants form a sheet. Its carriers can pass to the other side, 1 to 2 nm away, so that reference isn't a bulk crystal's at a set Fermi level. The shift is the doped cell's barrier for electrons less the clean cell's, from the electrostatic potential at the deep atoms of each side, so that it includes any band bending in the first 1 to 2 nm. The barrier for holes changes by as much the other way. A barrier lies between the Fermi level and a band edge of bulk Si, and is negative where the Fermi level is in that band. Al was also tried in place of Zr or as an interstitial, with DFT only where the potential put that near the lowest. Sites that replace different atoms are compared at the chemical potentials that the crystals Si and ZrSi₂ set.", "warnings": ["In r²SCAN the fit leaves ZrSi₂ under a mean tension of 7.8 GPa, which can move a misfitting dopant's energy there by tenths of an eV from a relaxed film's."], "dopant_density_in_1e14_per_cm2": 1.69, "segregation_energy_eV": {"from the interior of Si": {"r2SCAN": -1.24, "HSE06": -1.42}, "from the interior of ZrSi₂": {"r2SCAN": 0.01, "HSE06": 0.04}}, "electron_barrier_shift_eV": {"r2SCAN": 0.05, "HSE06": 0.04}, "lowest_site_at_the_interface": {"relaxed_in": "r2SCAN", "place": "the second atomic layer of ZrSi₂", "sort": "in place of Si", "height_over_the_boundary_A": 1.3, "neighbours": "4 Si at 2.48 to 2.62 Å and 6 Zr at 2.83 to 3.07 Å", "replaces_atom": 104}, "partition_energy_eV": {"inside ZrSi₂ less inside Si": {"r2SCAN": -1.25, "HSE06": -1.46}}, "barriers_eV": {"r2SCAN": {"clean": {"for electrons": 0.24, "for holes": 0.54}, "doped": {"for electrons": 0.29, "for holes": 0.49}}, "HSE06": {"clean": {"for electrons": 0.38, "for holes": 0.77}, "doped": {"for electrons": 0.42, "for holes": 0.73}}}, "at_a_lower_density_in_r2SCAN": {"dopant_density_in_1e14_per_cm2": 0.42, "segregation_energy_eV": {"from the interior of Si": -1.11, "from the interior of ZrSi₂": -0.03}, "electron_barrier_shift_eV": 0.02, "neighbours_at_the_interface": "4 Si at 2.48 to 2.62 Å and 6 Zr at 2.84 to 3.07 Å"}, "sites": [{"relaxed_in": "r2SCAN", "place": "the interior of Si", "sort": "in place of Si", "height_over_the_boundary_A": -15.8, "neighbours": "4 Si at 2.41 to 2.42 Å", "replaces_atom": 44, "counts_as_the_interface": false, "energy_eV": {"r2SCAN": 1.24, "HSE06": 1.42}, "raises_the_upper_ends_levels_against_the_lowers_by_eV": {"r2SCAN": -0.55}}, {"relaxed_in": "r2SCAN", "place": "the seventh atomic layer of Si", "sort": "in place of Si", "height_over_the_boundary_A": -9.0, "neighbours": "4 Si at 2.41 to 2.42 Å", "replaces_atom": 49, "counts_as_the_interface": false, "energy_eV": {"r2SCAN": 1.15}, "raises_the_upper_ends_levels_against_the_lowers_by_eV": {"r2SCAN": -0.52}}, {"relaxed_in": "r2SCAN", "place": "the third atomic layer of Si", "sort": "in place of Si", "height_over_the_boundary_A": -3.6, "neighbours": "4 Si at 2.39 to 2.43 Å", "replaces_atom": 86, "counts_as_the_interface": true, "energy_eV": {"r2SCAN": 0.69, "HSE06": 0.72}, "electron_barrier_shift_eV": {"r2SCAN": 0.42, "HSE06": 0.55}}, {"relaxed_in": "r2SCAN", "place": "the first atomic layer of Si", "sort": "in place of Si", "height_over_the_boundary_A": -1.1, "neighbours": "4 Si at 2.41 to 2.61 Å and 2 Zr at 2.85 Å", "replaces_atom": 88, "counts_as_the_interface": true, "energy_eV": {"r2SCAN": 0.43}, "electron_barrier_shift_eV": {"r2SCAN": 0.17}}, {"relaxed_in": "r2SCAN", "place": "the second atomic layer of ZrSi₂", "sort": "in place of Si", "height_over_the_boundary_A": 1.1, "neighbours": "2 Si at 2.54 Å and 6 Zr at 2.81 to 3.19 Å", "replaces_atom": 94, "counts_as_the_interface": true, "energy_eV": {"r2SCAN": 0.38}, "electron_barrier_shift_eV": {"r2SCAN": 0.06}}, {"relaxed_in": "r2SCAN", "place": "the second atomic layer of ZrSi₂", "sort": "in place of Si", "height_over_the_boundary_A": 1.3, "neighbours": "4 Si at 2.48 to 2.62 Å and 6 Zr at 2.83 to 3.07 Å", "replaces_atom": 104, "counts_as_the_interface": true, "energy_eV": {"r2SCAN": 0.0, "HSE06": 0.0}, "electron_barrier_shift_eV": {"r2SCAN": 0.05, "HSE06": 0.04}}, {"relaxed_in": "r2SCAN", "place": "the third atomic layer of ZrSi₂", "sort": "in place of Si", "height_over_the_boundary_A": 3.1, "neighbours": "2 Si at 2.54 to 2.57 Å and 6 Zr at 2.84 to 3.04 Å", "replaces_atom": 96, "counts_as_the_interface": true, "energy_eV": {"r2SCAN": 0.28}, "electron_barrier_shift_eV": {"r2SCAN": 0.06}}, {"relaxed_in": "r2SCAN", "place": "the interior of ZrSi₂", "sort": "in place of Si", "height_over_the_boundary_A": 5.7, "neighbours": "4 Si at 2.73 Å and 4 Zr at 2.90 to 2.92 Å", "replaces_atom": 97, "counts_as_the_interface": false, "energy_eV": {"r2SCAN": -0.01, "HSE06": -0.04}}, {"relaxed_in": "r2SCAN", "place": "the interior of ZrSi₂", "sort": "in place of Si", "height_over_the_boundary_A": 5.7, "neighbours": "4 Si at 2.72 Å and 4 Zr at 2.89 to 2.92 Å", "replaces_atom": 98, "counts_as_the_interface": false, "energy_eV": {"r2SCAN": 0.05}}], "change_in_an_electrons_potential_energy": {"about": "In r²SCAN, with the dopant on that lowest site: the median over the other atoms in slices of 4 Å, against the deep atoms of Si.", "height_over_the_boundary_A": [-29, -26, -23, -19, -14, -10, -6, -2, 2, 6, 10, 14], "eV": [0.0, 0.0, 0.0, 0.0, 0.0, 0.0, 0.0, 0.0, 0.01, -0.02, -0.05, -0.05]}, "structures": {"about": "Cartesian positions in Å, both relaxed in r²SCAN. The doped one has the lowest site at the interface, and began from PET-MAD's relaxed structure. Atoms count from 1.", "cell": [[7.6993, 0.0, 0.0], [0.0, 7.6993, 0.0], [0.0, 0.0, 60.8054]], "boundary_z": 38.57, "held_atoms": [1, 2, 9, 10, 17, 18, 25, 26, 33, 34, 35, 36, 37, 38, 39, 40, 128, 129, 136, 137, 144, 145, 152, 153], "clean": ["Si 1.608 5.773 7.873", "Si 1.956 7.698 9.158", "Si 3.877 3.849 10.517", "Si 3.840 5.773 11.877", "Si 5.765 1.923 13.238", "Si 5.768 3.848 14.598", "Si 7.693 7.697 15.959", "Si 7.693 1.923 17.320", "Si 1.609 1.923 7.872", "Si 1.956 3.848 9.158", "Si 3.877 7.698 10.517", "Si 3.840 1.924 11.877", "Si 5.765 5.773 13.238", "Si 5.768 7.697 14.598", "Si 7.693 3.848 15.959", "Si 7.693 5.772 17.321", "Si 5.459 5.773 7.872", "Si 5.806 7.698 9.158", "Si 0.027 3.849 10.517", "Si 7.690 5.773 11.877", "Si 1.916 1.923 13.238", "Si 1.918 3.848 14.598", "Si 3.843 7.697 15.959", "Si 3.843 1.923 17.321", "Si 5.458 1.924 7.873", "Si 5.806 3.848 9.158", "Si 0.027 7.698 10.517", "Si 7.690 1.924 11.877", "Si 1.916 5.773 13.238", "Si 1.918 7.697 14.598", "Si 3.843 3.847 15.959", "Si 3.843 5.772 17.320", "H 0.135 5.773 7.671", "H 2.174 5.774 6.500", "H 2.177 1.924 6.500", "H 0.136 1.924 7.668", "H 6.028 5.773 6.500", "H 3.986 5.773 7.667", "H 3.985 1.924 7.669", "H 6.026 1.924 6.500", "Si 1.919 5.772 18.682", "Si 1.919 7.697 20.043", "Si 3.844 3.847 21.404", "Si 3.844 5.772 22.765", "Si 5.770 1.922 24.127", "Si 5.769 3.847 25.488", "Si 7.693 7.694 26.850", "Si 7.693 1.922 28.205", "Si 1.926 5.772 29.571", "Si 1.919 7.696 30.932", "Si 3.844 3.822 32.292", "Si 1.918 1.923 18.682", "Si 1.919 3.847 20.043", "Si 3.844 7.697 21.404", "Si 3.844 1.923 22.767", "Si 5.768 5.772 24.127", "Si 5.769 7.697 25.488", "Si 7.693 3.850 26.849", "Si 7.693 5.772 28.217", "Si 1.912 1.922 29.572", "Si 1.919 3.847 30.932", "Si 3.844 0.021 32.293", "Si 5.768 5.772 18.682", "Si 5.768 7.697 20.043", "Si 7.693 3.848 21.404", "Si 7.693 5.772 22.767", "Si 1.918 1.922 24.127", "Si 1.919 3.847 25.488", "Si 3.844 7.700 26.849", "Si 3.844 1.922 28.217", "Si 5.762 5.772 29.572", "Si 5.769 7.696 30.932", "Si 7.694 3.871 32.293", "Si 5.768 1.923 18.682", "Si 5.768 3.848 20.043", "Si 7.693 7.697 21.404", "Si 7.693 1.923 22.765", "Si 1.920 5.772 24.127", "Si 1.919 7.697 25.488", "Si 3.844 3.844 26.850", "Si 3.844 5.772 28.205", "Si 5.776 1.922 29.571", "Si 5.769 3.847 30.932", "Si 7.694 7.672 32.292", "Si 3.846 5.771 33.603", "Si 5.832 1.922 35.013", "Si 5.769 3.846 36.374", "Si 7.694 6.934 37.531", "Si 3.845 1.922 33.701", "Si 5.709 5.771 35.013", "Si 5.768 7.696 36.374", "Si 7.694 4.610 37.532", "Zr 1.920 3.845 39.361", "Si 7.693 1.921 39.808", "Zr 7.693 7.694 42.232", "Si 1.890 1.920 41.453", "Si 7.692 1.920 44.322", "Si 1.919 7.695 44.311", "Zr 1.919 7.695 39.361", "Zr 7.693 3.845 42.232", "Si 1.948 5.770 41.453", "Si 7.692 5.770 44.314", "Si 1.918 3.845 44.311", "Si 7.694 5.770 39.954", "Si 7.695 1.922 33.603", "Si 1.982 5.771 35.013", "Si 1.919 7.696 36.374", "Si 3.844 3.084 37.531", "Si 7.695 5.771 33.701", "Si 1.859 1.922 35.013", "Si 1.919 3.847 36.374", "Si 3.844 0.760 37.532", "Zr 5.769 7.695 39.361", "Si 3.844 5.770 39.808", "Zr 3.843 3.845 42.232", "Si 5.739 5.770 41.453", "Si 3.843 5.770 44.322", "Si 5.768 3.846 44.311", "Zr 5.769 3.845 39.361", "Zr 3.843 7.695 42.232", "Si 5.797 1.920 41.453", "Si 3.843 1.920 44.314", "Si 5.768 7.695 44.311", "Si 3.844 1.920 39.954", "Zr 5.767 1.920 46.422", "Si 3.842 7.695 47.153", "Zr 3.842 5.769 49.407", "Zr 5.765 7.694 53.574", "Si 3.841 5.769 54.305", "Si 5.767 7.694 48.698", "Si 3.841 7.695 51.519", "Si 5.766 5.769 51.524", "Zr 5.768 5.770 46.422", "Si 3.842 3.845 47.153", "Zr 3.842 1.920 49.408", "Zr 5.765 3.844 53.574", "Si 3.841 1.919 54.305", "Si 5.767 3.844 48.699", "Si 3.841 3.843 51.519", "Si 5.768 1.919 51.524", "Zr 1.918 1.920 46.422", "Si 7.692 7.694 47.153", "Zr 7.692 5.769 49.408", "Zr 1.916 7.694 53.574", "Si 7.690 5.769 54.305", "Si 1.917 7.694 48.699", "Si 7.690 7.693 51.519", "Si 1.918 5.769 51.524", "Zr 1.917 5.770 46.422", "Si 7.692 3.845 47.153", "Zr 7.692 1.920 49.407", "Zr 1.916 3.844 53.574", "Si 7.690 1.919 54.305", "Si 1.917 3.844 48.698", "Si 7.690 3.845 51.519", "Si 1.916 1.919 51.524"], "doped": ["Si 1.608 5.773 7.821", "Si 1.956 7.698 9.106", "Si 3.877 3.848 10.465", "Si 3.840 5.773 11.825", "Si 5.765 1.923 13.186", "Si 5.768 3.847 14.548", "Si 7.692 7.697 15.909", "Si 7.692 1.922 17.270", "Si 1.609 1.923 7.821", "Si 1.956 3.848 9.106", "Si 3.877 7.697 10.465", "Si 3.840 1.923 11.825", "Si 5.765 5.772 13.186", "Si 5.768 7.697 14.548", "Si 7.692 3.847 15.909", "Si 7.692 5.772 17.270", "Si 5.459 5.773 7.820", "Si 5.806 7.698 9.106", "Si 0.027 3.848 10.466", "Si 7.690 5.773 11.826", "Si 1.915 1.923 13.186", "Si 1.918 3.847 14.548", "Si 3.843 7.697 15.909", "Si 3.843 1.922 17.270", "Si 5.458 1.924 7.821", "Si 5.806 3.848 9.106", "Si 0.027 7.698 10.466", "Si 7.690 1.923 11.826", "Si 1.915 5.772 13.186", "Si 1.918 7.697 14.548", "Si 3.843 3.847 15.909", "Si 3.843 5.772 17.270", "H 0.135 5.773 7.619", "H 2.174 5.774 6.448", "H 2.177 1.924 6.448", "H 0.136 1.924 7.617", "H 6.028 5.773 6.448", "H 3.986 5.773 7.615", "H 3.985 1.924 7.617", "H 6.026 1.924 6.448", "Si 1.918 5.772 18.632", "Si 1.918 7.696 19.993", "Si 3.843 3.846 21.355", "Si 3.843 5.771 22.715", "Si 5.769 1.921 24.077", "Si 5.768 3.846 25.439", "Si 7.693 7.692 26.800", "Si 7.693 1.920 28.156", "Si 1.925 5.770 29.522", "Si 1.918 7.694 30.883", "Si 3.843 3.821 32.244", "Si 1.918 1.922 18.632", "Si 1.918 3.847 19.993", "Si 3.843 7.696 21.355", "Si 3.843 1.921 22.717", "Si 5.767 5.771 24.078", "Si 5.768 7.696 25.439", "Si 7.693 3.848 26.800", "Si 7.693 5.770 28.167", "Si 1.911 1.920 29.523", "Si 1.918 3.846 30.883", "Si 3.843 0.018 32.245", "Si 5.767 5.772 18.632", "Si 5.768 7.696 19.993", "Si 7.692 3.847 21.355", "Si 7.693 5.771 22.717", "Si 1.917 1.921 24.077", "Si 1.918 3.846 25.439", "Si 3.843 7.698 26.800", "Si 3.843 1.921 28.168", "Si 5.761 5.770 29.522", "Si 5.767 7.694 30.884", "Si 7.693 3.870 32.243", "Si 5.768 1.922 18.632", "Si 5.768 3.847 19.993", "Si 7.693 7.696 21.355", "Si 7.693 1.921 22.715", "Si 1.919 5.771 24.078", "Si 1.918 7.696 25.439", "Si 3.843 3.842 26.800", "Si 3.843 5.770 28.155", "Si 5.775 1.920 29.523", "Si 5.767 3.846 30.883", "Si 7.693 7.669 32.244", "Si 3.842 5.769 33.558", "Si 5.828 1.919 34.963", "Si 5.772 3.842 36.328", "Si 7.693 6.934 37.501", "Si 3.841 1.920 33.652", "Si 5.707 5.767 34.967", "Si 5.773 7.694 36.327", "Si 7.694 4.602 37.499", "Zr 1.956 3.797 39.316", "Si 7.694 1.918 39.893", "Zr 7.693 7.710 42.233", "Si 1.907 1.918 41.472", "Si 7.693 1.918 44.308", "Si 1.920 7.690 44.303", "Zr 1.957 7.738 39.316", "Zr 7.693 3.825 42.233", "Si 1.948 5.767 41.373", "Si 7.693 5.768 44.306", "Si 1.920 3.847 44.303", "Al 7.694 5.768 39.850", "Si 7.691 1.920 33.552", "Si 1.978 5.768 34.967", "Si 1.915 7.694 36.328", "Si 3.844 3.073 37.465", "Si 7.692 5.769 33.654", "Si 1.855 1.920 34.964", "Si 1.916 3.843 36.329", "Si 3.844 0.763 37.465", "Zr 5.731 7.738 39.316", "Si 3.844 5.767 39.765", "Zr 3.844 3.844 42.222", "Si 5.740 5.767 41.372", "Si 3.843 5.768 44.313", "Si 5.767 3.847 44.303", "Zr 5.731 3.797 39.316", "Zr 3.844 7.691 42.221", "Si 5.781 1.918 41.472", "Si 3.843 1.918 44.308", "Si 5.767 7.690 44.303", "Si 3.844 1.919 39.934", "Zr 5.766 1.919 46.416", "Si 3.843 7.694 47.148", "Zr 3.842 5.769 49.408", "Zr 5.765 7.694 53.574", "Si 3.841 5.769 54.305", "Si 5.767 7.694 48.694", "Si 3.841 7.694 51.518", "Si 5.765 5.769 51.523", "Zr 5.768 5.769 46.418", "Si 3.843 3.843 47.148", "Zr 3.842 1.919 49.408", "Zr 5.765 3.844 53.574", "Si 3.841 1.919 54.305", "Si 5.767 3.844 48.694", "Si 3.841 3.843 51.518", "Si 5.767 1.919 51.522", "Zr 1.920 1.919 46.416", "Si 7.692 7.694 47.147", "Zr 7.691 5.769 49.407", "Zr 1.916 7.694 53.574", "Si 7.690 5.769 54.305", "Si 1.917 7.694 48.694", "Si 7.690 7.692 51.519", "Si 1.918 5.769 51.523", "Zr 1.918 5.769 46.417", "Si 7.692 3.843 47.146", "Zr 7.691 1.919 49.407", "Zr 1.916 3.844 53.574", "Si 7.690 1.919 54.305", "Si 1.917 3.844 48.694", "Si 7.690 3.846 51.519", "Si 1.916 1.919 51.522"]}, "run_times": ["r²SCAN relaxation in our DFT code, 22 runs (156 to 157 atoms): 144 to 302 s each on 16 vCPUs (AMD EPYC, Intel Xeon).", "search of the dopant's sites with the learned potential PET-MAD (156 atoms): 396 s on 16 vCPUs (AMD EPYC).", "r²SCAN single point in our DFT code, 24 runs (2 to 156 atoms): 3 to 414 s each on 16 vCPUs (AMD EPYC).", "HSE06 single point in our DFT code, 10 runs (156 atoms): 207 to 398 s each on 32 vCPUs (AMD EPYC).", "r²SCAN relaxation in our DFT code, 4 runs (624 atoms): 484 to 1,235 s each on 60 vCPUs (AMD EPYC, Intel Xeon).", "run in our DFT code that needed a larger machine, 2 runs (624 atoms): 587 to 997 s each on 60 vCPUs (Intel Xeon).", "r²SCAN single point in our DFT code, 4 runs (624 atoms): 408 to 746 s each on 32 vCPUs (AMD EPYC).", "r²SCAN band edges of a bulk crystal in our DFT code, 2 runs (2 atoms): 5 s each on 16 vCPUs (AMD EPYC).", "HSE06 band edges of a bulk crystal in our DFT code (2 atoms): 7 s on 16 vCPUs (AMD EPYC)."]}